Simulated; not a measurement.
{"formula": "RuGa2", "space_group": "Fddd", "property": "point defect", "of": {"defect": "Ge on Ga's site"}, "method": {"name": "HSE06 supercell at one k-point, with the atoms held where r²SCAN left them after a search in PBEsol, and corrected for its size", "program": "VASP 6.6.1, with our DFT code for the band gap and the permittivities, and pydefect 0.10.1 for the correction", "known_error": "Twenty donors' levels were 0.13 eV from measured ones on average, but the eight deeper than 0.1 eV were 0.3 off and the worst 1.2."}, "notes": ["Charges from +1 to −1 were calculated, in a supercell of 48 atoms whose images lie 9.5 Å apart. There, at one mean-value k-point, away from Γ, VASP relaxed eight defect structures with PBEsol, and then, with r²SCAN, the best at each charge that the defect held. A relaxation stops, often at its first step in the second functional, once it is predicted to gain under 4 meV more in the first or 8 meV in the second, and that gain is counted. One that runs out of steps may have up to 50 meV left. The size correction (after Kumagai and Oba) uses a static permittivity of 39 to 95 by axis.", "Only the nearest neighbours are listed, so longer bonds may be left out.", "A shallow level's depth isn't the hybrid's own, since the model takes its mass and permittivity from the study in r²SCAN.", "The remaining notes are on the crystal's structure and ground state.", "In an intermetallic compound, boride, carbide or silicide of a transition metal, the gap in r²SCAN can be too wide as well as too narrow."], "caution": "Some of these results are doubtful; see the notes after them.", "values": {"host_band_gap_eV": 0.58, "stable_charges": [1, 0], "transition_levels": [{"charges": "+1/0", "above_valence_band_eV": 0.58, "below_conduction_band_eV": 0.0, "kind": "shallow donor"}]}, "structure": {"origin_choice": 2, "cell": {"a": 4.726, "b": 8.186, "c": 8.682}, "sites": [["Ru", "8a", 0.125, 0.125, 0.125], ["Ga", "16f", 0.125, 0.4556, 0.125]], "relaxed_in": "r²SCAN", "starting_structure": "a calculated one from the Materials Project"}, "ground_state": {"method": "r²SCAN", "program": "our DFT code", "energy_above_hull_meV_per_atom": 0, "magnetic_order": "none"}, "notes_on_the_results": {"notes": ["VASP then ran HSE06 on two of the defect's structures and on the perfect cell, with the atoms held. Those are the states that were stable in r²SCAN or might become so, and the hybrid hasn't tested any other charge. The valence-band top is the perfect cell's highest level, moved by r²SCAN's step from its k-point to the true top, and the gap of 0.6 eV is HSE06's by our DFT code.", "As the Fermi level rises through the gap, the defect's charge goes from +1 to 0. (+1/0) is shallow: no deeper state of its electron was found, and a hydrogen-like model with a calculated band mass of 2.3 free-electron masses binds it by under 0.01 eV. No negative state was found to be stable in the gap.", "Counting from the valence-band top, the study from r²SCAN's energies, in the same gap, has (+1/0) shallow, under 0.01 eV from the conduction-band bottom by a hydrogen-like model.", "At a charge of +1, it has 5 Ru at 2.52 to 2.73 Å and 5 Ga at 2.60 to 2.81 Å, where Ga had 5 Ru at 2.56 to 2.74 Å and 5 Ga at 2.58 to 2.77 Å.", "In HSE06 some of the charge is in a band at a charge of 0, so that state is left out.", "This method can miss carriers that trap themselves on low-spin Co in its oxides, so it may miss one on Ru here, and a shallow level may in truth be deep. At a charge of −1 the extra electrons spread widely from each of the search's usual starting structures that settled in PBEsol, whose conduction band lies too low. So four distorted starting structures were relaxed again at a k-point where that band lies 0.18 eV higher. None gave a settled structure with those electrons localised in the gap. A DX centre isn't ruled out.", "These further numbers aren't settled. A state at a charge of 0 isn't counted, since some of the charge is in a band. If it is counted, then by HSE06's own states, at +1 and 0, (+1/0) lies 0.07 eV inside the conduction band. The energy of so spread an electron depends on the cell. At its one k-point, the perfect crystal's lowest empty level lies 0.38 eV above the conduction-band bottom, and the electron gains up to 0.19 eV by exchange with itself."]}, "run_times": {"this_property": ["Our DFT code, r²SCAN single point (6 atoms, 5×5×5 k-mesh): 5 s on 4 vCPUs (AMD EPYC).", "Our DFT code, HSE06 single point with band energies (6 atoms, 6×6×6 k-mesh, bands at 5 k-points): 66 s on 16 vCPUs (AMD EPYC).", "Our DFT code, r²SCAN single point with band energies (6 atoms, 6×6×6 k-mesh, bands at 4 k-points): 6 s on 4 vCPUs (AMD EPYC).", "Our DFT code, r²SCAN DFPT Γ-point phonons, permittivity and Born charges with their ground state (6 atoms, 256 k-points, 11×11×11 k-mesh for the density and further k-points of its own for the field's response): 62 s on 16 vCPUs (AMD EPYC).", "pydefect, finite-size charge corrections, 8 runs: 2 to 3 s each on 4 vCPUs (AMD EPYC), summing to 21 s.", "Its runs, timed or not, include those on the perfect crystal, and the semilocal search for the defect's structures."]}}